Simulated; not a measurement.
{"formula": "NiPt3", "space_group": "Pmm2", "property": "magnetocrystalline anisotropy and orbital moments", "method": {"name": "r²SCAN with spin–orbit coupling, by second variation with a local stand-in for r²SCAN's exchange–correlation kernel in the spins' response", "program": "dft", "known_error": "On 20 ferromagnetic metals in our tests, given their measured structures and orders, it had the measured easy direction for 15 and the anisotropy constant within a factor of two for 10, but another order can reverse its sign."}, "notes": ["Orbital moments are means over a site's atoms, within atomic spheres, in second variation, and positive where parallel to the atom's spin.", "The anisotropy field is 2K/M, the magnetic hardness is √(K/μ₀M²), and the bound on the energy product is for a coercivity as large as that field.", "With so heavy an element, second variation can be a third off a self-consistent result.", "The finest k-mesh has 18,522 points, with 45 empty bands and a smearing of 0.1 eV.", "The anisotropy is for 0 K, and includes the dipolar energy. We haven't tested the orbital moments against measurements.", "An element's sites are numbered as they come in the structure.", "The remaining notes are on the crystal's structure and ground state.", "r²SCAN can give a metal moments that are too large, or that the real one lacks, and can choose the wrong order."], "values": {"anisotropy_constant_MJ_per_m3": 2.02, "anisotropy_energy_meV_per_magnetic_atom": 0.73, "easy_axis": "c", "hard_axis": "a", "direction_is_clear_of_the_k_point_error": true, "anisotropy_field_T": 14, "magnetic_hardness_parameter": 4.28, "bound_on_the_energy_product_kJ_per_m3": 28, "spin_magnetisation_T": 0.37, "orbital_moments_μB": {"spins along c": {"Ni": 0.023, "Pt1": 0.043, "Pt2": 0.071, "Pt3": 0.083}, "spins along b": {"Ni": 0.007, "Pt1": 0.036, "Pt2": 0.107, "Pt3": 0.044}}}, "structure": {"cell": {"a": 2.722, "b": 4.574, "c": 4.665}, "sites": [["Ni", "1a", 0, 0, 0], ["Pt", "1b", 0, 0.5, 0.3409], ["Pt", "1c", 0.5, 0, 0.4915], ["Pt", "1d", 0.5, 0.5, 0.8431]], "relaxed_in": "r²SCAN", "starting_structure": "a calculated one from the Alexandria database"}, "ground_state": {"method": "r²SCAN", "program": "dft", "energy_above_hull_meV_per_atom": 93, "magnetic_order": "ferromagnetic"}, "notes_on_the_results": {"notes": ["Spin–orbit coupling is added to the collinear state by second variation. In r²SCAN the spin moments within atomic spheres are Ni 1.07, Pt1 0.20, Pt2 0.39, Pt3 0.29 μB. The magnetic atoms are taken to be those of Ni.", "The easiest direction is c. Spins along b cost 0.73 meV per magnetic atom more, and along a, the hardest, 0.90. The barrier between the first two is K = 2.02 MJ/m³, to within about 0.66 from the k-points and their smearing.", "In meV per magnetic atom, the energy along b less that along c is made of +0.73 from spin–orbit coupling in second variation and +0.00 from the dipolar fields of every atom's moment (without a sample's shape). Half the change in each element's spin–orbit energy is Ni +0.09, Pt +0.53. That splits what two elements cause together equally between them, and would add up to the first part if second order were exact.", "The remaining notes are on the crystal's structure and ground state.", "Another structure of this formula, one built by analogy with a form of CoPt₃, in space group R-3m, lies 90 meV per atom below the crystal."]}, "run_times": {"this_property": ["r²SCAN single point with force-theorem magnetic anisotropy (4 atoms, 686 k-points, spin-polarised): 3.1 min on 4 vCPUs (Intel Xeon).", "r²SCAN single point with force-theorem magnetic anisotropy, 2 runs (4 atoms, 686 k-points, spin-polarised): 2.3 min (5,488-point k-mesh for the non-self-consistent bands) and 7.7 min (18,522-point k-mesh for the non-self-consistent bands) on 16 vCPUs (Intel Xeon).", "pymatgen, Ewald sums of magnetic dipoles: 1 s on 4 vCPUs (Intel Xeon).", "Together these used 2.9 vCPU-hours."]}}